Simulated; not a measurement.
{"formula": "Na2Y2O(BO3)2", "space_group": "P2_1/c", "property": "lattice thermal conductivity", "of": {"temperature_K": 300}, "method": {"name": "the phonons' Boltzmann equation with three-phonon, four-phonon and isotope scattering, and wave-like tunnelling between branches, on forces from r²SCAN", "program": "The DFT code, and phono3py 4.13, with our own scripts for the force constants, the four-phonon rates and the isotopes' scattering", "known_error": "In our test of r²SCAN near 300 K on 44 crystals that are bonded in three dimensions, it lay typically 13% above single crystals' measured values and 50% above polycrystals', and one in ten was off by a factor of 2. Our first tests had four-phonon rates from the quartic constants alone. With this record's method, on r²SCAN's or r²SCAN+rVV10's forces from the DFT code, 68 crystals' conductivities near 300 K lay a median of 12% above their measured values, and missed them by a factor of 1.3 on average. Most of those have no molecular ion."}, "notes": ["The conductivity is a mean over directions, for the perfect lattice as it is at 0 K, whether or not that survives to this temperature.", "The force constants were fitted to the forces in 70 randomly displaced supercells, with Born charges found by perturbation theory with r²SCAN.", "The strongest bonds set the cubic forces' share, which says little of a loosely held atom.", "The carriers' medians are weighted by the heat that each mode carries, and that of the free path needn't be the product of the other two. These medians follow whichever modes still carry the heat, so more scattering can raise them.", "Branches are counted from the lowest at each wavevector.", "The phonons' mesh has 63 wavevectors, and a listed mode's share of the heat is that of all its equivalent wavevectors together. The modes nearest Γ also stand for the longer waves that the mesh misses, so their shares, and those of the lowest frequencies, depend on the mesh. The four-phonon rates are sampled at random, so the lifetime and share of a mode that is scattered mostly that way can be far off.", "Tunnelling between branches is in the conductivity, and is left out of the shares of the heat and of the medians.", "An element's sites are numbered in the order in which the structure lists them.", "Wavevectors q are in the reciprocal axes of the conventional cell.", "The remaining notes are on the crystal's structure and ground state.", "The gap in r²SCAN is typically 20 to 30% too narrow, by our tests."], "values": {"conductivity_W_per_m_K": 1.4, "conductivity_by_axis_W_per_m_K": {"a": 1.4, "b": 1.5, "c": 1.6}, "principal_conductivities_W_per_m_K": [1.3, 1.5, 1.6], "isotopically_pure_conductivity_W_per_m_K": 1.5, "conductivity_in_100_nm_grains_W_per_m_K": 1.3, "conductivity_by_axis_within_one_100_nm_grain_W_per_m_K": {"a": 1.3, "b": 1.4, "c": 1.4}, "frequency_below_which_heat_is_carried_in_100_nm_grains_cm-1": {"50%": 61, "90%": 244}, "percent_of_heat_by_the_lowest_three_branches_in_100_nm_grains": 65, "lattice_thermal_diffusivity_mm2_per_s": 0.57, "isochoric_heat_capacity_MJ_per_m3_K": 2.55, "heat_carriers": {"median_free_path_nm": 10, "median_speed_km_per_s": 3.1, "median_lifetime_ps": 3.1, "percent_of_heat_capacity_that_carries_half_the_heat": 0.49}, "frequency_below_which_heat_is_carried_cm-1": {"50%": 52, "90%": 226}, "percent_of_heat_by_frequency_cm-1": {"0 to 50": 40, "50 to 100": 35, "100 to 150": 8, "150 to 200": 5, "200 to 250": 4, "250 to 300": 3, "300 to 350": 1, "over 350": 4}, "percent_of_heat_by_branch": {"1": 27, "2": 27, "3": 15, "4": 1, "5": 2, "6": 2, "7 to 156": 26}, "modes_that_carry_the_most_heat": [{"branch": 2, "at": "q = (0, 1/7, 1/3)", "equivalent_wavevectors": 4, "frequency_cm-1": 52, "speed_km_per_s": 3.4, "lifetime_ps": 4.8, "percent_of_heat": 4.9}, {"branch": 3, "at": "q = (0, 1/7, 0)", "equivalent_wavevectors": 2, "frequency_cm-1": 50, "speed_km_per_s": 6.1, "lifetime_ps": 4.2, "percent_of_heat": 4.8}, {"branch": 3, "at": "q = (1/3, 0, 0)", "equivalent_wavevectors": 2, "frequency_cm-1": 71, "speed_km_per_s": 4.7, "lifetime_ps": 3.9, "percent_of_heat": 4.7}, {"branch": 2, "at": "q = (1/3, 1/7, 0)", "equivalent_wavevectors": 4, "frequency_cm-1": 48, "speed_km_per_s": 3.1, "lifetime_ps": 5.5, "percent_of_heat": 4.7}, {"branch": 1, "at": "q = (1/3, 0, −1/3)", "equivalent_wavevectors": 2, "frequency_cm-1": 42, "speed_km_per_s": 3.1, "lifetime_ps": 8.0, "percent_of_heat": 4.7}, {"branch": 2, "at": "q = (0, 1/7, 0)", "equivalent_wavevectors": 2, "frequency_cm-1": 27, "speed_km_per_s": 3.5, "lifetime_ps": 11, "percent_of_heat": 4.2}, {"branch": 1, "at": "q = (0, 0, 1/3)", "equivalent_wavevectors": 2, "frequency_cm-1": 42, "speed_km_per_s": 3.4, "lifetime_ps": 6.4, "percent_of_heat": 4.0}, {"branch": 1, "at": "q = (1/3, 1/7, −1/3)", "equivalent_wavevectors": 4, "frequency_cm-1": 48, "speed_km_per_s": 3.0, "lifetime_ps": 4.6, "percent_of_heat": 4.0}], "heat_capacity_weighted_anharmonic_linewidth_percent_of_frequency": 3.3, "cubic_forces_at_classical_thermal_displacements_percent_of_harmonic": 14, "four_phonon_percent_of_heat_carrying_phonons_scattering": 20, "tunnelling_percent_of_conductivity": 41}, "structure": {"cell": {"a": 10.571, "b": 6.221, "c": 10.218, "beta": 117.8}, "sites": [["Na", "4e", 0.0237, 0.0581, 0.261], ["Na", "4e", 0.1101, 0.7318, 0.0484], ["Y", "4e", 0.3161, 0.0811, 0.9128], ["Y", "4e", 0.484, 0.5403, 0.1822], ["B", "4e", 0.1837, 0.2477, 0.5805], ["B", "4e", 0.2914, 0.6522, 0.851], ["O", "4e", 0.1019, 0.1648, 0.9438], ["O", "4e", 0.1301, 0.1468, 0.6629], ["O", "4e", 0.1832, 0.7549, 0.3659], ["O", "4e", 0.3325, 0.2373, 0.1338], ["O", "4e", 0.3492, 0.7422, 0.2709], ["O", "4e", 0.3508, 0.0431, 0.4135], ["O", "4e", 0.4737, 0.6243, 0.5969]], "relaxed_in": "r²SCAN", "starting_structure": "a measured one from the Crystallography Open Database"}, "ground_state": {"method": "r²SCAN", "program": "dft", "energy_above_hull_meV_per_atom": 0, "magnetic_order": "none"}, "notes_on_the_results": {"notes": ["The isotopes' scattering is by Tamura's formula, with each atom's density of modes from our own sum over 6,410 wavevectors, in place of phono3py's widths.", "The four-phonon rates are our own sum of the golden rule. Beside the quartic constants, their amplitude has the cubic ones in second order, which cancel much of the quartic term where stiff bonds swing.", "Resonances, which the three-phonon rates already count, are subtracted from the four-phonon ones, and a rate that then falls below zero is set to zero.", "The direction of the lowest principal value lies along the normal to b and c.", "The conductivity may not be converged, since the mesh of phonons has only 63 wavevectors.", "The value along b is rough, since in the relaxation-time approximation it changes by 20% between a coarser mesh of phonons and this one.", "The conductivity would be 17% higher without four-phonon scattering, and unchanged in the relaxation-time approximation.", "Our own correction for the longest sound waves, which phono3py's mesh samples poorly, gives 13% of the conductivity.", "The grains' walls are taken to scatter every phonon. The conductivity in grains includes 0.60 W/(m K) of tunnelling, which was calculated again with the walls' scattering added to the modes' widths. The values by axis within one grain include tunnelling.", "Tunnelling isn't calculated again for the mean values without four-phonon scattering and with one isotope of each element, but is held at 0.60 W/(m K).", "By the fitted force constants, the lowest optical mode at Γ is 78 cm⁻¹, with 83% of its kinetic energy on Na (64% on Na2 and 20% on Na1) and 14% on O (11% on O1); and the lowest mode of the waves that double the cell, at q = (1/2, 0, 0), is 48 cm⁻¹, moving the atoms mostly along c, with 63% of its kinetic energy on Y (32% on Y2 and 31% on Y1) and 26% on O. A mode can be low because its atoms are heavy, so these shares needn't show which atom is held most loosely.", "A separate calculation of its harmonic spectrum, by frozen waves, found no imaginary mode at its own wavevectors."]}, "run_times": {"this_property": ["Drawing of randomly displaced supercells: 9 s on 4 vCPUs (AMD EPYC).", "r²SCAN single point, 59 runs: from 10 s (156 atoms, 1 k-point) to 4.4 min (260 atoms, 2 k-points) on 4 vCPUs, summing to 74 min.", "r²SCAN single point, 5 runs (260 atoms): from 4 s (2 k-points) to 4 s (4 k-points) on one H100 GPU, summing to 19 s.", "r²SCAN single point, 10 runs: from 10 s (260 atoms, 1 k-point) to 72 s (260 atoms, 2 k-points) on 16 vCPUs, summing to 5.3 min.", "r²SCAN DFPT permittivity and Born charges with their ground state (52 atoms, 24 k-points, further k-points of its own for the field's response): 53 s on 16 vCPUs (Intel Xeon).", "phono3py and our own script, phonon Boltzmann transport with three-phonon scattering and randomly sampled four-phonon processes, after a fit of force constants to given forces (52 atoms, 63 three-phonon q-points): 54 min on 16 vCPUs (AMD EPYC).", "Together these used 21 vCPU-hours and 19 s of an H100."]}}